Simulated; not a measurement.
{"formula": "CdTa(BF4)F6", "space_group": "P2_1/c", "property": "Bader charges", "method": {"name": "r²SCAN, with Bader's analysis of the density", "program": "our DFT code", "known_error": "In our tests on over 100 crystals, our DFT code's and VASP's mean charges of an element differed by 0.01 e in the median, and by about 0.3 e at most, in perchlorates, where our DFT code's match a calculation with all the electrons."}, "notes": ["Sites are numbered by element in the order of the structure's list, and are given only where an element's atoms differ by 0.05 e or more.", "A Bader charge is not an oxidation state: in a salt it's usually smaller, and in an alloy it also counts how the atoms share the space.", "Our own script averages the atoms' charges, and gives any maximum of the density on a bond between two like atoms of a non-metal or metalloid to those atoms.", "The values leave out spin–orbit coupling.", "The remaining notes are on the crystal's structure and ground state.", "The gap of a halide in r²SCAN is typically 25 to 35% too narrow, by our tests."], "values": {"mean_charges_e": {"Cd": 1.64, "Ta": 3.3, "B": 2.53, "F": -0.75}, "charges_of_unlike_sites_e": {"F1": -0.84, "F2": -0.84, "F3": -0.71, "F4": -0.83, "F5": -0.83, "F6": -0.72, "F7": -0.71, "F8": -0.64, "F9": -0.65, "F10": -0.69}, "mean_basin_volumes_Å3": {"Cd": 13.2, "Ta": 8.7, "B": 1.0, "F": 14.3}}, "structure": {"cell": {"a": 8.256, "b": 9.415, "c": 8.826, "beta": 94.42}, "sites": [["Cd", "4e", 0.1764, 0.0242, 0.281], ["Ta", "4e", 0.3332, 0.0682, 0.7447], ["B", "4e", 0.0694, 0.7305, 0.5072], ["F", "4e", 0.0039, 0.182, 0.3892], ["F", "4e", 0.0508, 0.1554, 0.0793], ["F", "4e", 0.1006, 0.0621, 0.7504], ["F", "4e", 0.16, 0.6849, 0.9145], ["F", "4e", 0.1745, 0.6339, 0.5851], ["F", "4e", 0.2944, 0.0762, 0.5243], ["F", "4e", 0.3237, 0.2249, 0.244], ["F", "4e", 0.3365, 0.6289, 0.2405], ["F", "4e", 0.362, 0.0793, 0.9557], ["F", "4e", 0.4383, 0.5698, 0.78]], "relaxed_in": "r²SCAN", "starting_structure": "a calculated one from the Materials Project"}, "ground_state": {"method": "r²SCAN", "program": "our DFT code", "energy_above_hull_meV_per_atom": 0, "magnetic_order": "none"}, "notes_on_the_results": {"notes": ["The basins leave out 3% of the cell, where the density is under 0.001 electrons per bohr³."]}, "run_times": {"this_property": ["Our DFT code, r²SCAN single point with Bader charges (52 atoms, 60 k-points): 37 s on 16 vCPUs (AMD EPYC)."]}}